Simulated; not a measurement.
{"what": "the O 1s XPS line, atom by atom", "series": ["the O 1s line in this stack, by the atom's bonds and depth, with typical atoms of the commonest and the most unlike bondings", "the core lines of amorphous HfO₂ between electrodes, by the electrode", "the core lines of amorphous SiO₂ between electrodes, by the electrode", "the O 1s line of O in each bonding at an interface, from that of the amorphous HfO₂ there, by the stack"], "stack": "amorphous HfO₂ and amorphous SiO₂ between TiN(001) electrodes with 1.7 more O per nm²", "model": "The clean cell has 311 atoms and an area of 116 Å², with sides of 10.8 and 10.8 Å. It repeats the electrode and the oxide with no vacuum, so it's a shorted capacitor with two interfaces, whose outer planes of metal are 23.0 Å apart. The amorphous HfO₂ lies at interface 1 and reaches 12.2 Å from it, and the amorphous SiO₂ at interface 2. The electrode is 5 atomic planes of rock-salt TiN(001). It has r²SCAN's lattice. The oxide has 2 O atoms beyond its formula for each interface. So thin a glass lies partly in layers along the electrodes. The clean stack has fields of its own, which a charged defect feels: its bands fall towards the boundary between the oxides from both sides, by about 1.2 eV through the SiO₂. The learned potential PET-MAD melted the oxide and cooled it over 19 ps to its bulk's density, with springs that kept the electrode whole, the silica fully bonded and the layers from mixing. r²SCAN took the lowest of 3 such stacks, tried 56 local disturbances on it (none of the last round lowered it by over 0.06 eV), and relaxed its atoms and period. It is one model, and a real interface has many structures. A barrier comes from a straight line through the oxide's inner potentials, extended towards the metal, though in a glass they can bend. ", "method": "XPS binding energies by ΔSCF in VASP 6.6.1, with plane waves to 420 eV and PAW potentials, in the meta-GGA r²SCAN, the meta-GGA LAK and the GGA PBEsol, each self-consistent. A binding energy is the total energy with one core electron taken from one atom, less the ground state's, with the atoms held. The valence electrons relax about the hole. The hole is spherical and has no spin, and the other core electrons are frozen, so there are no multiplets, spin–orbit splittings, satellites or widths. The structures were relaxed beforehand in our DFT code's r²SCAN. The runs have the one k-point (¼, ¼, 0), 0.2 eV of Gaussian smearing and no spin. The electron goes to the Fermi level, so the cell stays neutral. The hole's periodic images are removed by this study's own model of a Gaussian charge between grounded plates, with the oxide's calculated optical permittivity. The metal's electrons screen the hole, partly on its own atom, whose gain is counted in the bands within about 1 eV of the Fermi level. Holes are made only in the metal and within about 5.5 Å of it, since in so small a cell a further one and its images can pull the oxide's conduction band down to the Fermi level. The PAW files are Hf_sv_GW, N, O, Si_GW and Ti_sv. Where mixing didn't settle, a run went on by direct minimisation, and any error from FEXCP is that first try's.", "known_errors": "Against measurements, this study's HSE06 values (r²SCAN's at metals) were off on average by 0.32 eV (28.4%) in 55 shifts of atoms at interfaces or defects (with the right sign in 50 of the 51 of 0.3 eV or more), 0.33 eV (12.1%) in 16 shifts between layers (with the right sign in 16 of the 16 of 0.3 eV or more) and 0.42 eV (42% of a typical shift of 1 eV) in 38 lines counted from another element's or from a metal's Fermi level. Our marks are 25% with nine right signs in ten for each of the first two groups, and 0.5 eV for the third. By those, the first misses. Without GeO₂'s values, whose miss led us to change Ge's PAW file, the first group was 0.29 eV (26.6%) off, and the first misses. 49 more measured values have no calculated one. A measured peak's assignment to a bonding is itself often inferred, and some were measured on another shell, as Ga's and Ge's 3d. Of the shifts in the first two groups, O's 12 were 0.50 eV (32.1%) off. As a test of the frozen core, HSE06's shifts between gas molecules were set against all-electron ΔSCF in PySCF: O 1s was, on average over 15 shifts, 0.02 eV (1%) off. The oxide's binding energies include this model's interface dipole, and are probably too high: against 18 measurements, such stacks' barriers for electrons in our DFT code's HSE06 were 0.8 eV off on average (25%) with oxidised interfaces and 1.3 eV (42%) with stoichiometric ones, mostly too low. In r²SCAN, in two stacks on Ru, a 4 × 4 mesh of k-points lowered the metal's line by 0.12 to 0.13 eV, which can be most of a metal atom's shift, and six of the oxide's by up to 0.06 eV (6% of a shift of 1 eV). In four stacks, twice the area moved eight of the oxide's lines by −0.07 to +0.12 eV. It raised most those whose hole draws part of an electron into the oxide, as happens where the barrier is low. ", "conventions": "A shift is positive where the binding energy is higher, and counts from a layer's mean line in the clean stack: O 1s from that of the amorphous HfO₂. A mean line is that of the layer's regular inner atoms, with their mean initial state and the mean screening of up to three of them. In the oxide they are those 3 to 5.5 Å from the metal, which screens them more than it would a thick film, and so unevenly that this zero is uncertain by a few tenths of an eV. A shift's initial-state part is that of the core's Kohn–Sham level in the ground state, and its final-state part is the rest, which comes from how the hole is screened. Each binding energy is calculated as a difference from the same line in a gas, and put on an absolute scale by the measured O 1s at 539.9 eV in H₂O (as given in Huang, J. Chem. Theory Comput., 20, 7990, 2024). A shift uses no measured value. Bader charges are our DFT code's, in r²SCAN, without the hole. Atoms keep their numbers in the clean stack. A depth counts from the plane that divides two layers, which an interface's own atoms can lie on either side of.", "mean_lines": [{"line": "O 1s", "layer": "amorphous HfO₂", "inner_atoms": 14, "of_which_a_hole_counts_in_the_mean": 3, "shift_eV": "the zero", "O 1s binding energy from the Fermi level, eV": {"r²SCAN": 531.36, "LAK": 531.4, "PBEsol": 531.33}, "standard_deviation_of_their_initial_state_shifts_in_PBEsol_eV": 0.29, "part of the line that is screening by the other layers, in the continuum model, eV": -0.28}, {"line": "O 1s", "layer": "amorphous SiO₂", "inner_atoms": 12, "of_which_a_hole_counts_in_the_mean": 3, "shift_eV": {"r²SCAN": 1.3, "LAK": 1.36, "PBEsol": 1.25}, "O 1s binding energy from the Fermi level, eV": {"r²SCAN": 532.67, "LAK": 532.76, "PBEsol": 532.59}, "standard_deviation_of_their_initial_state_shifts_in_PBEsol_eV": 0.3, "part of the line that is screening by the other layers, in the continuum model, eV": -0.7}], "atoms_with_a_hole": [{"atom": "O224", "place": "2.0 Å into the amorphous HfO₂ from the electrode's outer plane at interface 1", "bonds_angstrom": {"Hf199": 1.969, "Hf216": 2.009, "Ti130": 2.04}, "bond_angles_degrees": [100, 103, 152], "bader_charge": -1.31, "O 1s shift, eV": {"r²SCAN": -0.52, "LAK": -0.54, "PBEsol": -0.47}, "parts_of_PBEsol's_shift_eV": {"initial_state": -0.22, "final_state": -0.25}, "O 1s binding energy from the Fermi level, eV": {"r²SCAN": 530.84, "LAK": 530.86, "PBEsol": 530.86}, "its_gain_of_electrons_with_the_hole_in_r²SCAN": -0.01}, {"atom": "O160", "place": "4.2 Å into the amorphous HfO₂ from the electrode's outer plane at interface 1", "bonds_angstrom": {"Hf133": 2.021, "Hf132": 2.108, "Hf156": 2.122}, "bond_angles_degrees": [110, 115, 117], "bader_charge": -1.32, "O 1s shift, eV": {"r²SCAN": 0.2, "LAK": 0.2, "PBEsol": 0.2}, "parts_of_PBEsol's_shift_eV": {"initial_state": 0.21, "final_state": -0.01}, "O 1s binding energy from the Fermi level, eV": {"r²SCAN": 531.57, "LAK": 531.6, "PBEsol": 531.53}, "its_gain_of_electrons_with_the_hole_in_r²SCAN": 0.01}, {"atom": "O180", "place": "4.3 Å into the amorphous HfO₂ from the electrode's outer plane at interface 1", "bonds_angstrom": {"Hf149": 2.07, "Hf195": 2.102, "Hf132": 2.186}, "bond_angles_degrees": [106, 115, 139], "bader_charge": -1.34, "O 1s shift, eV": {"r²SCAN": 0.06, "LAK": 0.08, "PBEsol": 0.06}, "parts_of_PBEsol's_shift_eV": {"initial_state": 0.06, "final_state": 0.0}, "O 1s binding energy from the Fermi level, eV": {"r²SCAN": 531.43, "LAK": 531.49, "PBEsol": 531.39}, "its_gain_of_electrons_with_the_hole_in_r²SCAN": 0.0}, {"atom": "O208", "place": "4.7 Å into the amorphous HfO₂ from the electrode's outer plane at interface 1", "bonds_angstrom": {"Hf230": 1.909, "Hf204": 1.971}, "bond_angles_degrees": [135], "bader_charge": -1.26, "O 1s shift, eV": {"r²SCAN": -0.44, "LAK": -0.41, "PBEsol": -0.45}, "parts_of_PBEsol's_shift_eV": {"initial_state": -0.46, "final_state": 0.01}, "O 1s binding energy from the Fermi level, eV": {"r²SCAN": 530.92, "LAK": 530.99, "PBEsol": 530.89}, "its_gain_of_electrons_with_the_hole_in_r²SCAN": 0.0}, {"atom": "O258", "place": "4.4 Å into the amorphous SiO₂ from the electrode's outer plane at interface 2", "bonds_angstrom": {"Si242": 1.603, "Si282": 1.634}, "bond_angles_degrees": [148], "bader_charge": -1.68, "O 1s shift, eV": {"r²SCAN": 1.84, "LAK": 1.89, "PBEsol": 1.78}, "parts_of_PBEsol's_shift_eV": {"initial_state": 0.21, "final_state": 1.57}, "O 1s binding energy from the Fermi level, eV": {"r²SCAN": 533.2, "LAK": 533.3, "PBEsol": 533.11}, "its_gain_of_electrons_with_the_hole_in_r²SCAN": 0.0}, {"atom": "O311", "place": "4.3 Å into the amorphous SiO₂ from the electrode's outer plane at interface 2", "bonds_angstrom": {"Si251": 1.62, "Si289": 1.625}, "bond_angles_degrees": [128], "bader_charge": -1.68, "O 1s shift, eV": {"r²SCAN": 1.19, "LAK": 1.26, "PBEsol": 1.12}, "parts_of_PBEsol's_shift_eV": {"initial_state": -0.25, "final_state": 1.37}, "O 1s binding energy from the Fermi level, eV": {"r²SCAN": 532.55, "LAK": 532.66, "PBEsol": 532.45}, "its_gain_of_electrons_with_the_hole_in_r²SCAN": 0.0}, {"atom": "O306", "place": "3.9 Å into the amorphous SiO₂ from the electrode's outer plane at interface 2", "bonds_angstrom": {"Si283": 1.633, "Si260": 1.645}, "bond_angles_degrees": [125], "bader_charge": -1.67, "O 1s shift, eV": {"r²SCAN": 0.84, "LAK": 0.88, "PBEsol": 0.83}, "parts_of_PBEsol's_shift_eV": {"initial_state": -0.38, "final_state": 1.21}, "O 1s binding energy from the Fermi level, eV": {"r²SCAN": 532.21, "LAK": 532.29, "PBEsol": 532.16}, "its_gain_of_electrons_with_the_hole_in_r²SCAN": 0.0}, {"atom": "O250", "place": "3.4 Å into the amorphous SiO₂ from the electrode's outer plane at interface 2", "bonds_angstrom": {"Si281": 1.595, "Si253": 1.642}, "bond_angles_degrees": [143], "bader_charge": -1.68, "O 1s shift, eV": {"r²SCAN": 1.16, "LAK": 1.22, "PBEsol": 1.11}, "parts_of_PBEsol's_shift_eV": {"initial_state": -0.28, "final_state": 1.39}, "O 1s binding energy from the Fermi level, eV": {"r²SCAN": 532.52, "LAK": 532.63, "PBEsol": 532.44}, "its_gain_of_electrons_with_the_hole_in_r²SCAN": 0.0}, {"atom": "O236", "place": "2.3 Å into the amorphous SiO₂ from the electrode's outer plane at interface 2", "bonds_angstrom": {"Si251": 1.658, "Si282": 1.675, "Ti25": 2.408}, "bond_angles_degrees": [114, 117, 129], "bader_charge": -1.68, "O 1s shift, eV": {"r²SCAN": 1.71, "LAK": 1.79, "PBEsol": 1.65}, "parts_of_PBEsol's_shift_eV": {"initial_state": 0.66, "final_state": 0.99}, "O 1s binding energy from the Fermi level, eV": {"r²SCAN": 533.08, "LAK": 533.19, "PBEsol": 532.98}, "its_gain_of_electrons_with_the_hole_in_r²SCAN": 0.0}, {"atom": "O310", "place": "2.0 Å into the amorphous SiO₂ from the electrode's outer plane at interface 2", "bonds_angstrom": {"Si261": 1.591, "Ti19": 1.846}, "bond_angles_degrees": [157], "bader_charge": -1.46, "O 1s shift, eV": {"r²SCAN": -0.79, "LAK": -0.77, "PBEsol": -0.75}, "parts_of_PBEsol's_shift_eV": {"initial_state": -0.88, "final_state": 0.13}, "O 1s binding energy from the Fermi level, eV": {"r²SCAN": 530.57, "LAK": 530.64, "PBEsol": 530.58}, "its_gain_of_electrons_with_the_hole_in_r²SCAN": -0.01}, {"atom": "O278", "place": "2.0 Å into the amorphous SiO₂ from the electrode's outer plane at interface 2", "bonds_angstrom": {"Si260": 1.624, "Ti14": 1.842}, "bond_angles_degrees": [133], "bader_charge": -1.43, "O 1s shift, eV": {"r²SCAN": -1.06, "LAK": -1.06, "PBEsol": -0.98}, "parts_of_PBEsol's_shift_eV": {"initial_state": -0.95, "final_state": -0.03}, "O 1s binding energy from the Fermi level, eV": {"r²SCAN": 530.31, "LAK": 530.34, "PBEsol": 530.35}, "its_gain_of_electrons_with_the_hole_in_r²SCAN": 0.0}], "agreement_of_the_functionals_on_those_shifts": {"margin": 0.1, "all methods": {"on_each_atom's_sign": {"agree": 10, "disagree": 0, "too_close_to_tell": 1}, "on_each_pair's_order": {"agree": 52, "disagree": 0, "too_close_to_tell": 3}}, "LAK against r²SCAN": {"on_each_atom's_sign": {"agree": 10, "disagree": 0, "too_close_to_tell": 1}, "on_each_pair's_order": {"agree": 52, "disagree": 0, "too_close_to_tell": 3}, "mean_difference": 0.0318, "mean_absolute_difference_as_percent_of_the_mean_size": 4.0, "mean_absolute_difference_in_changes_between_atoms_as_percent_of_their_mean_size": 3.1}, "PBEsol against r²SCAN": {"on_each_atom's_sign": {"agree": 10, "disagree": 0, "too_close_to_tell": 1}, "on_each_pair's_order": {"agree": 53, "disagree": 0, "too_close_to_tell": 2}, "mean_difference": -0.00818, "mean_absolute_difference_as_percent_of_the_mean_size": 4.4, "mean_absolute_difference_in_changes_between_atoms_as_percent_of_their_mean_size": 4.8}}, "PBEsol's initial-state shifts of all the O atoms, with no hole": [{"layer": "amorphous HfO₂", "bonded_to": "two Hf", "atoms": 5, "mean_eV": -0.24, "range_eV": [-0.46, 0.38]}, {"layer": "amorphous HfO₂", "bonded_to": "three Hf", "atoms": 27, "mean_eV": 0.08, "range_eV": [-0.5, 0.59]}, {"layer": "amorphous HfO₂", "bonded_to": "four Hf", "atoms": 18, "mean_eV": 0.3, "range_eV": [-0.05, 0.86]}, {"layer": "amorphous HfO₂", "bonded_to": "three Hf and one Ti", "atoms": 5, "mean_eV": 0.16, "range_eV": [0.03, 0.29]}, {"layer": "amorphous HfO₂", "bonded_to": "two Hf and one Si", "atoms": 7, "mean_eV": 0.89, "range_eV": [0.66, 1.18]}, {"layer": "amorphous HfO₂", "bonded_to": "two Hf and one Ti", "atoms": 7, "mean_eV": -0.28, "range_eV": [-0.46, -0.1]}, {"layer": "amorphous HfO₂", "bonded_to": "one Hf and one Si", "atoms": 1, "mean_eV": -0.04}, {"layer": "amorphous HfO₂", "bonded_to": "two Si and one Hf", "atoms": 1, "mean_eV": 1.29}, {"layer": "amorphous HfO₂", "bonded_to": "two Si", "atoms": 2, "mean_eV": 0.15, "range_eV": [-0.25, 0.56]}, {"layer": "amorphous HfO₂", "bonded_to": "one Si and one Ti", "atoms": 1, "mean_eV": -0.88}, {"layer": "amorphous SiO₂", "bonded_to": "three Hf", "atoms": 3, "mean_eV": 0.0, "range_eV": [-0.14, 0.14]}, {"layer": "amorphous SiO₂", "bonded_to": "two Hf and one Si", "atoms": 2, "mean_eV": 1.2, "range_eV": [1.08, 1.32]}, {"layer": "amorphous SiO₂", "bonded_to": "one Hf and one Si", "atoms": 1, "mean_eV": -0.06}, {"layer": "amorphous SiO₂", "bonded_to": "two Si", "atoms": 35, "mean_eV": 0.32, "range_eV": [-0.56, 1.13]}, {"layer": "amorphous SiO₂", "bonded_to": "two Si and one Ti", "atoms": 1, "mean_eV": 0.66}, {"layer": "amorphous SiO₂", "bonded_to": "one Si and one Ti", "atoms": 6, "mean_eV": -0.81, "range_eV": [-0.95, -0.69]}], "median minutes for one hole on 32 CPUs, with each functional starting from the last one's orbitals": {"PBEsol": 23.1, "r²SCAN": 11.9, "LAK": 12.8}, "run_times": ["single points of the ground state in VASP, in PBEsol, then r²SCAN, then LAK (311 atoms): 2,135 s on 32 vCPUs (AMD EPYC).", "single points with a core hole in VASP, in PBEsol, then r²SCAN, then LAK, 11 runs (311 atoms): 1,947 to 6,533 s each on 32 vCPUs (AMD EPYC, Intel Xeon)."]}